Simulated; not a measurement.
{"formula": "C26H24Cl2FeN8O10S2", "space_group": "P-1", "property": "Mössbauer parameters", "of": {"nucleus": "57Fe"}, "method": {"name": "r²SCAN+rVV10", "program": "dft", "known_error": "In our tests its isomer shifts missed 37 measured ones by 0.07 mm/s on average, and its splittings were typically a quarter off, but far more in FeSi, FeP and FeSe and where d orbitals are nearly degenerate."}, "notes": ["The parameters are for atoms at rest. Velocities are for the γ ray of 14.41 keV. The splitting has the sign of eQVzz, for the excited level's tabulated quadrupole moment Q of +160 mb (Stone, IAEA, INDC(NDS)-0833, 2021).", "The isomer shift is against α-iron, at room temperature, from the density at the nucleus by a straight line that is fitted to the measured shifts of 37 sites."], "caution": "The crystal's structure or ground state is in some doubt; see the notes after the results.", "values": {"sites": {"Fe": {"isomer_shift_mm_per_s": 0.47, "quadrupole_splitting_mm_per_s": 1.19, "Vzz_1e21_V_per_m2": 7.02, "asymmetry": 0.37, "Vzz_axis": "towards a neighbouring O"}}}, "structure": {"cell": {"a": 8.706, "b": 9.301, "c": 9.482, "alpha": 88.39, "beta": 89.47, "gamma": 73.29}, "sites": [["Fe", "1a", 0, 0, 0], ["C", "2i", 0.025, 0.7434, 0.5419], ["C", "2i", 0.028, 0.4697, 0.2794], ["C", "2i", 0.0654, 0.5777, 0.1808], ["C", "2i", 0.1169, 0.2358, 0.3821], ["C", "2i", 0.1181, 0.4982, 0.6493], ["C", "2i", 0.1446, 0.608, 0.5582], ["C", "2i", 0.1743, 0.6996, 0.0009], ["C", "2i", 0.2167, 0.9732, 0.745], ["C", "2i", 0.244, 0.7615, 0.8853], ["C", "2i", 0.3037, 0.0742, 0.0672], ["C", "2i", 0.3437, 0.8969, 0.6606], ["C", "2i", 0.3739, 0.6795, 0.8079], ["C", "2i", 0.4257, 0.7485, 0.693], ["O", "2i", 0.1664, 0.0357, 0.1236], ["O", "2i", 0.2817, 0.8173, 0.3131], ["O", "2i", 0.4528, 0.1767, 0.6402], ["O", "2i", 0.482, 0.5931, 0.3717], ["O", "2i", 0.4913, 0.7152, 0.1501], ["N", "2i", 0.0124, 0.28, 0.8316], ["N", "2i", 0.0507, 0.7909, 0.0668], ["N", "2i", 0.1439, 0.3393, 0.2935], ["N", "2i", 0.1663, 0.9087, 0.8576], ["H", "2i", 0.0425, 0.8311, 0.4715], ["H", "2i", 0.207, 0.3905, 0.6653], ["H", "2i", 0.213, 0.1314, 0.3925], ["H", "2i", 0.1555, 0.0907, 0.7254], ["H", "2i", 0.2062, 0.9529, 0.1934], ["H", "2i", 0.257, 0.5883, 0.5015], ["H", "2i", 0.2619, 0.1655, 0.9899], ["H", "2i", 0.3644, 0.1117, 0.1529], ["H", "2i", 0.3853, -0.0226, 0.0174], ["H", "2i", 0.3788, 0.9551, 0.5714], ["H", "2i", 0.4303, 0.5627, 0.8356], ["H", "2i", 0.4742, 0.313, 0.3703], ["S", "2i", 0.2247, 0.5186, 0.0646], ["Cl", "2i", 0.453, 0.7362, 0.2984]], "relaxed_in": "r²SCAN+rVV10", "starting_structure": "a measured one from the Crystallography Open Database"}, "ground_state": {"method": "r²SCAN+rVV10", "program": "dft", "energy_above_hull_meV_per_atom": 490, "magnetic_order": "none"}, "notes_on_the_results": {"notes": ["By Löwdin's projections, Fe's d orbitals hold 6.61 electrons, and dxy + dx²−y² − (dxz + dyz)/2 − dz² is +0.19, with z along the axis of Vzz. These counts move charge from anions to cations, so they compare only between sites with like neighbours, and to about 0.03 electron. A positive imbalance makes Vzz more positive, but uneven p orbitals, which aren't counted, often outweigh it.", "The remaining notes are on the crystal's structure and ground state.", "Its volume ends 6% smaller than in the measured structure from which it began. The calculation leaves out thermal and zero-point expansion.", "An atom of Fe has a shortest bond of 1.95 Å, against 2.09 in the starting structure. So it may have ended in a lower spin state than the real crystal's, and then the structure, moments and gap aren't the real one's.", "In our tests on crystals of molecules, so narrow a gap in r²SCAN+rVV10 was typically 40 to 50% narrower than HSE06's."]}, "run_times": {"this_property": ["r²SCAN+rVV10 single point with electric field gradients (73 atoms, 60 k-points): 59 s on 16 vCPUs (Intel Xeon).", "r²SCAN+rVV10 single point (73 atoms, 60 k-points): 92 s on 16 vCPUs (Intel Xeon).", "Together these used 40 vCPU-minutes."]}}